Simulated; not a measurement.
{"formula": "CaLaGa2", "space_group": "Amm2", "property": "electric field gradients and quadrupole couplings", "method": {"name": "r²SCAN", "program": "dft", "known_error": "In our tests on 74 crystals, 83 quadrupole couplings of various elements lay typically 10% from the measured ones, and within 25% four times in five, though small ones can be far off."}, "notes": ["The gradients are for atoms at rest. Vzz is the tensor's principal value of largest size. A coupling is the size of eQVzz/h, for the isotope's tabulated quadrupole moment Q (Stone, IAEA, INDC(NDS)-0833, 2021). A site's number counts its element's sites in the structure's order."], "caution": "Some of these results are doubtful; see the notes after them.", "structure": {"cell": {"a": 4.266, "b": 4.512, "c": 11.338}, "sites": [["Ca", "2a", 0, 0, 0], ["La", "2b", 0.5, 0, 0.2782], ["Ga", "2a", 0, 0, 0.7037], ["Ga", "2b", 0.5, 0, 0.5687]], "relaxed_in": "r²SCAN", "starting_structure": "a calculated one from the Open Quantum Materials Database"}, "values": {"sites": {"Ca": {"Vzz_1e21_V_per_m2": 0.5, "asymmetry": 0.5, "isotope": "43Ca", "quadrupole_coupling_size_MHz": 0.489, "highest_NQR_line_MHz": 0.102}, "La": {"Vzz_1e21_V_per_m2": 1.3, "asymmetry": 0.29, "isotope": "139La", "quadrupole_coupling_size_MHz": 6.45, "highest_NQR_line_MHz": 1.37}, "Ga1": {"Vzz_1e21_V_per_m2": -2.84, "asymmetry": 0.83, "Vzz_axis": "along b", "isotope": "69Ga", "quadrupole_coupling_size_MHz": 11.7, "highest_NQR_line_MHz": 6.5}, "Ga2": {"Vzz_1e21_V_per_m2": -3.53, "asymmetry": 0.06, "Vzz_axis": "along c", "isotope": "69Ga", "quadrupole_coupling_size_MHz": 14.6, "highest_NQR_line_MHz": 7.31}}}, "ground_state": {"method": "r²SCAN", "program": "dft", "energy_above_hull_meV_per_atom": 22, "magnetic_order": "none"}, "notes_on_the_results": {"notes": ["By Löwdin's projections, Ga1's p orbital along the axis of Vzz holds 0.89 electrons, and the two across it 0.80 each on average; Ga2's p orbital along the axis of Vzz holds 0.88 electrons, and the two across it 0.81 each on average. These counts move charge from anions to cations, so they compare only between sites with like neighbours, and to about 0.03 electron. In our tests an imbalance of under 0.2 electron followed the gradient poorly.", "At Ca and La, a coarser mesh of k-points may change the gradient by up to a quarter, or by 0.04 × 10²¹ V/m² where it is small.", "Where the asymmetry is near 1, Vzz's sign and axis say little."]}, "run_times": {"this_property": ["r²SCAN single point with electric field gradients, 2 runs (4 atoms): 22 s (3,600 k-points) and 43 s (9,600 k-points) on 16 vCPUs (AMD EPYC).", "r²SCAN single point (4 atoms, 1,944 k-points): 61 s on 4 vCPUs (AMD EPYC).", "Together these used 21 vCPU-minutes."]}}